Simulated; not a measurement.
{"formula": "KNaIrBr6", "space_group": "P312", "property": "magnetic ground state among collinear orders", "method": {"name": "r²SCAN+rVV10", "program": "The DFT code, and the DFT code for spin–orbit coupling, in r²SCAN's locally collinear form", "known_error": "On oxides and halides that come out as metals without a U in our tests, it told rightly whether a magnet has a net moment or is an antiferromagnet in 25 of 44, and gave moments to 32 of 38 that have no magnetic order. Its competing phases and elements may have used any of our builds. Put on one zero, their energies agreed within 0.13 meV per atom in nine of ten, but about one magnetic run in fifty ended in another state."}, "notes": ["The moments are spins alone, and a site's is that within a sphere whose radius is about 0.4 of its atom's shortest bond. That holds only a third to three quarters of a 4d or 5d ion's spin.", "The values with spin–orbit coupling rest on a further run, with no atom moved and the spins started along c. All the others leave it out.", "The ground state's two gaps alone don't show whether spin–orbit coupling has inverted the bands.", "Without a U, r²SCAN+rVV10 can turn an insulating oxide or halide with moments into a metal.", "The magnetic orders were compared without spin–orbit coupling, which is strong on Ir, and can change which is lowest.", "r²SCAN+rVV10 can give a metal moments that are too large, or that the real one lacks, and can choose the wrong order."], "caution": "Some of these results are doubtful; see the notes after them.", "structure": {"cell": {"a": 7.13, "c": 6.494}, "sites": [["K", "1a", 0, 0, 0], ["Na", "1d", "1/3", "2/3", 0.5], ["Ir", "1f", "2/3", "1/3", 0.5], ["Br", "6l", 0.3894, 0.0445, 0.7214]], "relaxed_in": "r²SCAN+rVV10", "starting_structure": "a calculated one from the Alexandria database"}, "values": {"magnetic_order": "ferromagnetic", "kind_of_order_is_decided_in_this_method": false, "net_moment_μB_per_formula_unit": 1.0, "magnetisation_T": 0.041, "site_moments_μB": {"Ir": 0.49, "Br": 0.05}, "spin_polarisation_at_fermi_level_percent": -99, "whole_band_gap_of_the_insulating_spin_eV": 2.23, "with_spin_orbit": {"sizes_of_spin_moments_μB": {"Ir": 0.06}, "net_spin_moment_μB_per_formula_unit": 0.11}, "without_it_on_the_same_k_points": {"sizes_of_spin_moments_μB": {"Ir": 0.5}, "net_spin_moment_μB_per_formula_unit": 1.0}, "list_of_orders": [{"order": "parallel spins", "energy_meV_per_magnetic_atom": 0}, {"order": "spins opposed in all of the Ir–Ir pairs at 6.49 Å and 2/3 at 7.13 Å", "energy_meV_per_magnetic_atom": 3.6}, {"order": "spins opposed in all of the Ir–Ir pairs at 6.49 Å and none at 7.13 Å", "energy_meV_per_magnetic_atom": 4.3}, {"order": "spins opposed in none of the Ir–Ir pairs at 6.49 Å and 2/3 at 7.13 Å", "energy_meV_per_magnetic_atom": 9.2}]}, "ground_state": {"method": "r²SCAN+rVV10", "program": "The DFT code, and the DFT code for spin–orbit coupling, in r²SCAN's locally collinear form", "energy_above_hull_meV_per_atom": 90}, "notes_on_the_results": {"notes": ["By their coarse meshes of k-points, the list's energies can be several meV off.", "The polarisation is averaged over about 0.1 eV, and is negative since it favours the minority spin.", "The magnetic order is undecided, since the lowest states are too close to rank with confidence. One of them has opposed spins and no net moment, and the values are for another.", "This is the lowest state found from seven collinear starts. The list's distances and energies, per Ir, are from rougher runs with fewer k-points, on the structure relaxed from parallel spins. With the full k-points, and relaxed only where that promised a gain, the best other state lies 3.2 meV per Ir higher. The list leaves out the state without moments, which lies at +60.", "The Ir ions lie on a symmetry axis and, by a rough count from the net moment, may have their d level partly filled. Uniform strains that split it led to no clearly lower state, but no run started from a Jahn–Teller distortion that alternates from ion to ion. So r²SCAN+rVV10 could have missed a gap that needs such a distortion, or an order of the orbitals or charges.", "It is a half-metal, with its gap in the majority spin.", "The run with the coupling has a gap of 0.22 eV, and the ground state has none without it, where one under 0.05 eV counts as none.", "With spin–orbit coupling, Ir's spin density can point many ways within each atom, and r²SCAN has no unique form for that. The run with it takes the locally collinear form, which follows the spin's direction at each point. The gap and Ir's spin can depend strongly on that choice, and on the code. The projected form, which is the DFT code's default and takes only the spin along one axis, tends to give narrower gaps, and the multicollinear form wider ones. None is known to be the most accurate.", "The integral of the spin density's size, whatever its direction, is 1.04 μB per formula unit with the coupling and 1.06 without it."]}}